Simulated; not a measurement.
{"material": "amorphous SiO₂/largely crystalline HfO₂ with an oxide layer of 50% Nb and 50% Tb", "family": "dipole layers between amorphous silica and largely crystalline hafnia", "design": {"dopant": "Nb", "codopant": "Tb", "share": 50}, "added_cations_1e14_per_cm2": {"Nb": 3.63, "Tb": 3.63}, "method": "Learned potentials made this structure. NEP89 quenched the two films, and PET-MAD relaxed them, and then, with every mass set to 25 u, melted the middle of the stack at 5000 K, held it at 3200 K for 4.5 ps, cooled it to 1400 K in 9 ps and then to 100 K, and relaxed it. r²SCAN in our DFT code at 500 eV (PAW, Γ point, dipole correction) then relaxed it for up to 12 steps, towards 0.12 eV/Å. Atoms tagged 0 stayed where the potentials put them, and those tagged 2 moved as one body. The undoped stacks' and crystalline oxides' values were calculated beforehand in our DFT code, with the same PAW files. A threshold shift is the vacuum step of a blank, which is the same stack with a layer of HfO₂, less this stack's. The learned potential is poor for open 4f shells, so it melted Y in place of Tb, and only the DFT relaxation tells the two apart. There Tb is trivalent, with its 4f electrons held in the core, so their levels are left out of the gap.", "check_against_measurements": "This method missed its check: for six elements, differences between mean shifts were 0.32 V off, where 0.25 was allowed and predicting no change gives 0.44. That supports a large change's direction, and not its size. The other quantities are unchecked. No measured shift was compared for Nb. No measured shift was compared for Tb.", "limits": "There is no silicon channel, gate metal or fixed charge, and the layer was put at the interface by hand. The potentials have no explicit long-range electrostatics. PET-MAD's energies favour large dipoles more than r²SCAN's do, so it probably exaggerates differences between layers. The slab's free faces can set its gap. The melt's height is fixed by an assumed volume for each oxide, which the added thickness mostly repeats.", "note": "This is one small glass. Its step scatters from glass to glass by 0.6 to 1.2 V, depending on the layer, so only the mean of many is a prediction. A state's shares are as our DFT code divides it among the atoms, and another division would give other shares.", "caution": "Some of these results are doubtful; see the notes after them.", "zero_of_the_shifts": "The blank only adds HfO₂ to HfO₂, which should shift nothing, yet its vacuum step lies 0.26 ± 0.05 V from that of the stack with no layer, for an unknown cause. So the zero of these shifts is unsure by about that much, and those from the blank were mostly more negative than the measured ones. This layer's mean shift is negative from the blank and positive from the stack with no layer, so the calculation doesn't show which way it moves a threshold.", "threshold_shift_of_all_cells_V": {"mean": -0.138, "standard_error": 0.072, "cells": 128, "mean_from_the_stack_with_no_layer": 0.127}, "r2SCAN": {"vacuum_step_hafnia_less_silica_eV": -1.399, "slab_gap_eV": 3.316, "highest_filled_state_shares": {"O": 0.95, "Si": 0.0, "Hf": 0.02, "Nb": 0.01, "Tb": 0.01}, "lowest_empty_state_shares": {"O": 0.32, "Si": 0.0, "Hf": 0.04, "Nb": 0.62, "Tb": 0.02}, "threshold_shift_V": 0.308, "largest_force_left_eV_per_angstrom": 0.073, "dopants": {"Nb": {"effective_coordination_number": 4.68, "oxygen_bond_angstrom": 1.934, "share_of_its_oxygens_on_Si": 0.3, "share_of_its_oxygens_on_Hf": 0.45}, "Tb": {"effective_coordination_number": 5.65, "oxygen_bond_angstrom": 2.315, "share_of_its_oxygens_on_Si": 0.14, "share_of_its_oxygens_on_Hf": 0.71}}, "Si_O_Si_bridges": 44, "oxygens_on_one_Si": 8, "O_O_bonds": 0}, "structure_from_the_learned_potentials": {"cell_angstrom": [10.5, 10.5, 30.0], "elements": "O O O Si O O Si Si O O O O O O Si O O Si Si O O O Si O O Si Si Si Si O O O Si Si O O O O O O O O O Si O Si O O O O O O Si Si Si O Si O Si O Si O O Si O Si Si O O O O O O O Hf Hf O O O Hf O O O Hf O Hf Hf O O O O Hf O Hf O O Hf O Hf O Hf O O Hf O Hf O O O O O O Hf O O O O Hf Hf Hf O O O O O Hf O Hf O O O Hf Hf Hf O O Hf O Hf O O O O O Nb O O O Tb O O O Tb O O O O O Tb Tb O O Nb O Nb O O Nb", "tags": "010101000100110001111001111100000010100001110011001100111000000011110011212111122111122221111111211112222122122221112211222111121211211221221121111111111111111111111111", "positions_angstrom": [[1.491, 1.993, 8.976], [3.738, 1.467, 10.018], [9.067, 2.102, 5.47], [5.415, 7.97, 12.014], [9.126, 8.83, 7.628], [0.328, 4.101, 12.501], [10.117, 4.784, 8.352], [3.852, 3.66, 6.639], [1.049, 8.034, 7.695], [5.164, 8.189, 10.404], [8.272, 7.332, 5.628], [5.706, 0.946, 8.197], [7.219, 2.187, 9.885], [0.309, 10.126, 9.26], [5.2, 6.271, 7.254], [8.322, 10.027, 5.433], [3.523, 3.583, 8.199], [0.556, 1.079, 9.912], [3.076, 0.809, 11.345], [9.557, 6.275, 12.024], [8.942, 8.939, 11.857], [2.605, 4.09, 5.727], [10.39, 8.672, 8.63], [1.424, 1.039, 11.31], [10.127, 4.746, 9.946], [8.318, 2.19, 11.073], [7.645, 9.923, 11.588], [9.703, 4.714, 11.494], [1.323, 4.971, 6.101], [8.034, 4.657, 5.824], [4.728, 7.453, 6.248], [4.507, 6.543, 8.701], [7.152, 0.854, 8.948], [3.943, 8.838, 6.544], [2.628, 7.592, 10.246], [4.949, 4.838, 6.549], [2.538, 3.582, 10.858], [9.481, 3.463, 7.648], [6.614, 1.457, 5.751], [8.233, 0.871, 7.729], [0.058, 4.29, 5.362], [7.43, 10.098, 9.953], [3.494, 1.694, 12.635], [3.956, 7.878, 9.361], [1.112, 4.947, 7.73], [1.286, 8.006, 6.082], [9.715, 1.827, 10.342], [3.152, 9.748, 11.496], [4.82, 10.1, 6.117], [6.773, 6.34, 7.515], [8.432, 3.7, 11.68], [10.122, 7.706, 9.894], [9.26, 3.594, 6.031], [5.319, 1.043, 6.607], [2.862, 2.773, 9.463], [2.522, 4.117, 14.046], [1.333, 0.601, 15.109], [9.29, 6.03, 7.712], [9.034, 8.709, 6.003], [0.013, 8.662, 5.354], [8.076, 6.075, 6.631], [2.578, 8.879, 5.694], [1.52, 6.485, 5.605], [8.101, 0.973, 6.106], [6.303, 9.347, 12.285], [2.593, 8.242, 11.737], [10.029, 7.784, 11.505], [1.982, 6.499, 14.802], [3.565, 8.89, 8.123], [4.25, 2.17, 6.211], [3.867, 7.716, 12.621], [7.978, 0.96, 12.101], [6.9, 5.472, 23.94], [5.342, 5.297, 18.525], [4.188, 5.709, 24.04], [4.324, 9.206, 20.193], [5.128, 3.653, 20.577], [1.521, 9.578, 14.613], [10.158, 3.815, 20.004], [4.304, 1.806, 24.079], [8.212, 0.357, 24.082], [4.839, 7.249, 20.047], [7.63, 4.079, 20.873], [9.367, 8.941, 19.894], [2.509, 8.854, 19.545], [6.969, 7.399, 23.253], [1.405, 3.665, 22.47], [5.266, 7.422, 24.472], [10.485, 3.589, 24.059], [8.114, 10.082, 18.666], [4.294, 3.375, 16.126], [1.071, 3.907, 18.521], [0.101, 3.944, 16.607], [9.509, 1.882, 20.21], [8.26, 1.421, 21.724], [1.021, 8.055, 12.178], [9.562, 9.179, 23.875], [2.361, 6.482, 20.923], [3.953, 5.382, 20.207], [7.899, 7.565, 19.874], [6.757, 3.776, 18.988], [8.028, 8.157, 24.646], [8.315, 6.282, 22.108], [9.178, 5.209, 23.633], [5.695, 2.056, 22.646], [3.828, 2.122, 19.971], [2.718, 2.216, 22.997], [4.898, 5.496, 22.225], [2.596, 5.339, 18.502], [2.333, 5.122, 23.476], [2.982, 0.098, 24.239], [8.487, 9.113, 22.164], [6.39, 3.978, 22.491], [7.367, 6.866, 16.81], [3.332, 9.49, 21.97], [10.166, 6.777, 15.929], [10.261, 6.869, 24.119], [4.177, 9.036, 23.709], [6.465, 7.075, 18.585], [8.835, 5.517, 16.931], [4.635, 3.756, 24.554], [5.496, 0.117, 24.199], [8.023, 3.396, 23.538], [8.45, 5.283, 14.821], [10.491, 7.375, 20.635], [9.214, 5.708, 20.389], [2.485, 3.722, 20.621], [9.389, 1.901, 23.416], [2.76, 2.552, 18.252], [0.21, 0.451, 24.026], [10.436, 0.076, 20.353], [1.197, 7.979, 15.787], [6.832, 0.216, 22.573], [1.516, 7.176, 19.061], [5.281, 6.432, 15.3], [2.881, 7.449, 23.935], [1.691, 0.32, 22.506], [7.687, 8.211, 14.529], [1.297, 6.926, 22.728], [5.802, 8.87, 22.306], [0.292, 2.009, 21.938], [0.048, 5.207, 22.079], [0.839, 8.895, 22.842], [2.408, 0.925, 20.642], [6.393, 0.349, 18.553], [3.941, 0.343, 18.622], [2.473, 7.53, 17.183], [6.284, 6.753, 12.628], [0.317, 5.117, 14.564], [0.099, 0.604, 16.149], [5.886, 0.746, 16.716], [5.691, 0.421, 20.469], [9.181, 2.063, 16.904], [7.927, 5.449, 18.82], [10.465, 5.786, 18.52], [5.379, 2.309, 18.498], [0.167, 1.942, 18.477], [1.128, 1.775, 13.992], [3.601, 5.603, 16.108], [1.576, 0.131, 18.605], [5.765, 9.022, 18.527], [0.207, 8.709, 18.321], [4.184, 1.767, 16.886], [2.705, 0.89, 16.031], [7.006, 6.639, 14.494], [7.876, 1.976, 18.934], [7.789, 3.734, 17.072], [2.06, 2.992, 12.753]]}, "structure_after_r2SCAN": {"cell_angstrom": [10.5, 10.5, 30.0], "elements": "O O O Si O O Si Si O O O O O O Si O O Si Si O O O Si O O Si Si Si Si O O O Si Si O O O O O O O O O Si O Si O O O O O O Si Si Si O Si O Si O Si O O Si O Si Si O O O O O O O Hf Hf O O O Hf O O O Hf O Hf Hf O O O O Hf O Hf O O Hf O Hf O Hf O O Hf O Hf O O O O O O Hf O O O O Hf Hf Hf O O O O O Hf O Hf O O O Hf Hf Hf O O Hf O Hf O O O O O Nb O O O Tb O O O Tb O O O O O Tb Tb O O Nb O Nb O O Nb", "tags": "010101000100110001111001111100000010100001110011001100111000000011110011212111122111122221111111211112222122122221112211222111121211211221221121111111111111111111111111", "positions_angstrom": [[1.491, 1.993, 8.976], [3.697, 1.533, 10.102], [9.067, 2.102, 5.47], [5.409, 8.129, 12.008], [9.126, 8.83, 7.628], [0.33, 4.337, 12.486], [10.117, 4.784, 8.352], [3.852, 3.66, 6.639], [1.049, 8.034, 7.695], [5.166, 8.234, 10.388], [8.272, 7.332, 5.628], [5.706, 0.946, 8.197], [7.2, 2.214, 9.859], [0.303, 10.13, 9.272], [5.2, 6.271, 7.254], [8.322, 10.027, 5.433], [3.523, 3.583, 8.199], [0.534, 1.098, 9.911], [2.984, 0.925, 11.438], [9.479, 6.385, 11.991], [8.936, 9.037, 11.813], [2.605, 4.09, 5.727], [10.39, 8.672, 8.63], [1.342, 1.117, 11.338], [10.111, 4.793, 9.943], [8.313, 2.256, 11.031], [7.634, 10.028, 11.603], [9.661, 4.82, 11.484], [1.323, 4.971, 6.101], [8.034, 4.657, 5.824], [4.728, 7.453, 6.248], [4.507, 6.543, 8.701], [7.152, 0.854, 8.948], [3.943, 8.838, 6.544], [2.624, 7.677, 10.262], [4.949, 4.838, 6.549], [2.511, 3.726, 10.761], [9.481, 3.463, 7.648], [6.614, 1.457, 5.751], [8.233, 0.871, 7.729], [0.058, 4.29, 5.362], [7.448, 10.129, 9.96], [3.388, 1.886, 12.676], [3.959, 7.889, 9.36], [1.112, 4.947, 7.73], [1.286, 8.006, 6.082], [9.683, 1.872, 10.265], [3.089, 9.858, 11.579], [4.82, 10.1, 6.117], [6.773, 6.34, 7.515], [8.435, 3.758, 11.659], [10.131, 7.717, 9.891], [9.26, 3.594, 6.031], [5.319, 1.043, 6.607], [2.845, 2.796, 9.452], [2.642, 4.659, 13.734], [1.573, 1.163, 15.082], [9.29, 6.03, 7.712], [9.034, 8.709, 6.003], [0.013, 8.662, 5.354], [8.076, 6.075, 6.631], [2.578, 8.879, 5.694], [1.52, 6.485, 5.605], [8.101, 0.973, 6.106], [6.214, 9.561, 12.226], [2.584, 8.332, 11.752], [9.997, 7.869, 11.485], [2.225, 7.078, 14.81], [3.565, 8.89, 8.123], [4.25, 2.17, 6.211], [3.879, 7.81, 12.604], [7.996, 1.057, 12.098], [7.123, 6.265, 23.774], [5.555, 6.051, 18.322], [4.411, 6.502, 23.874], [4.562, 9.976, 20.026], [5.331, 4.426, 20.409], [1.726, 10.184, 14.461], [10.358, 4.594, 19.847], [4.527, 2.6, 23.914], [8.435, 1.151, 23.916], [5.072, 8.014, 19.851], [7.835, 4.874, 20.71], [9.59, 9.707, 19.673], [2.735, 9.633, 19.411], [7.192, 8.193, 23.088], [1.628, 4.458, 22.305], [5.489, 8.215, 24.307], [10.708, 4.383, 23.894], [8.396, 10.866, 18.346], [4.51, 4.096, 15.93], [1.281, 4.666, 18.374], [0.32, 4.667, 16.444], [9.744, 2.66, 20.068], [8.484, 2.218, 21.57], [0.998, 8.083, 12.206], [9.785, 9.973, 23.709], [2.605, 7.257, 20.791], [4.196, 6.161, 20.055], [8.132, 8.336, 19.656], [6.98, 4.522, 18.827], [8.251, 8.951, 24.481], [8.538, 7.076, 21.943], [9.401, 6.002, 23.468], [5.918, 2.849, 22.481], [4.014, 2.901, 19.792], [2.941, 3.009, 22.832], [5.121, 6.29, 22.059], [2.824, 6.102, 18.383], [2.556, 5.915, 23.311], [3.205, 0.892, 24.073], [8.71, 9.906, 21.999], [6.613, 4.771, 22.326], [7.674, 7.596, 16.643], [3.572, 10.3, 21.8], [10.359, 7.463, 15.732], [10.484, 7.662, 23.954], [4.4, 9.829, 23.544], [6.695, 7.834, 18.368], [9.109, 6.186, 16.798], [4.858, 4.55, 24.388], [5.719, 0.91, 24.034], [8.246, 4.19, 23.372], [8.635, 5.933, 14.747], [10.708, 8.163, 20.482], [9.42, 6.492, 20.229], [2.676, 4.495, 20.434], [9.612, 2.694, 23.251], [2.972, 3.304, 18.049], [0.433, 1.245, 23.861], [10.637, 0.845, 20.144], [1.408, 8.626, 15.697], [7.055, 1.01, 22.408], [1.758, 7.95, 18.951], [5.485, 7.321, 15.38], [3.104, 8.243, 23.77], [1.914, 1.113, 22.34], [7.877, 8.861, 14.294], [1.52, 7.72, 22.562], [6.025, 9.664, 22.141], [0.518, 2.797, 21.772], [0.265, 5.992, 21.907], [1.062, 9.689, 22.677], [2.609, 1.712, 20.468], [6.642, 1.116, 18.388], [4.184, 1.108, 18.472], [2.711, 8.301, 17.095], [6.38, 7.042, 12.693], [0.531, 5.753, 14.376], [0.494, 1.088, 16.291], [6.154, 1.522, 16.56], [5.964, 1.173, 20.3], [9.396, 2.657, 16.759], [8.136, 6.199, 18.652], [10.71, 6.542, 18.37], [5.589, 3.079, 18.33], [0.378, 2.729, 18.327], [1.124, 2.345, 14.07], [3.857, 6.346, 16.174], [1.783, 0.873, 18.378], [6.026, 9.786, 18.364], [0.43, 9.41, 18.153], [4.425, 2.501, 16.711], [3.005, 1.515, 15.872], [7.198, 7.3, 14.514], [8.08, 2.704, 18.832], [8.056, 4.402, 16.97], [2.106, 3.359, 12.675]]}, "notes_on_the_results": {"known_limit": "Where our DFT code holds a lanthanide's 4f shell in the core, it uses pslibrary's PAW files with an added f projector. That projector was set by agreement with VASP, so a repeat in VASP isn't wholly independent. "}, "run_times": ["melt and quench of 2 cells with the learned potential PET-MAD, 64 runs (168 atoms): 2,110 to 5,756 s each on 4 vCPUs (AMD EPYC, Intel Xeon).", "r²SCAN relaxation in our DFT code, 128 runs (168 atoms): 141 to 1,227 s each on 16 vCPUs (AMD EPYC, Intel Xeon).", "HSE06 single point in our DFT code, 4 runs (168 atoms): 643 to 1,823 s each on 16 vCPUs (AMD EPYC, Intel Xeon)."]}